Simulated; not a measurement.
{"formula": "CoPO4", "space_group": "Pna2_1", "property": "electric field gradients and quadrupole couplings", "method": {"name": "r²SCAN+U (U = 2.3 eV on Co)", "program": "dft", "known_error": "In our tests on 74 crystals, none a known magnet or with a U, 83 quadrupole couplings lay typically 10% from the measured ones, but small ones can be far off, and in four salts with nearly degenerate d orbitals Fe's Mössbauer splittings were mostly 1.6 to 3 times too large."}, "notes": ["The gradients are for atoms at rest. Vzz is the tensor's principal value of largest size. A coupling is the size of eQVzz/h, for the isotope's tabulated quadrupole moment Q (Stone, IAEA, INDC(NDS)-0833, 2021). A site's number counts its element's sites in the structure's order.", "The gradients are those of the magnetic state, whose order, uneven filling of the orbitals or slight distortion can give a site a gradient or an asymmetry that the structure's symmetry forbids. Where it makes a site's atoms differ, the largest is given. An NQR line leaves out the hyperfine field of that order, which would split it.", "The remaining notes are on the crystal's structure and ground state.", "In our tests on oxides, the gap in r²SCAN with a U missed measured ones by 0.5 eV on average, and was about as often too wide as too narrow.", "r²SCAN+U can choose the wrong magnetic order, or give one to a crystal that really has none."], "caution": "Some of these results are doubtful; see the notes after them.", "structure": {"cell": {"a": 10.43, "b": 5.08, "c": 6.657}, "sites": [["Co", "4a", 0.1527, 0.1667, 0], ["P", "4a", 0.0963, 0.6687, 0.2552], ["O", "4a", 0.0433, 0.2516, 0.7942], ["O", "4a", 0.1028, 0.3708, 0.2166], ["O", "4a", 0.1448, 0.8126, 0.0669], ["O", "4a", 0.1769, 0.7346, 0.4423]], "relaxed_in": "r²SCAN+U (U = 2.3 eV on Co)", "starting_structure": "a calculated one from the Materials Project"}, "values": {"sites": {"Co": {"Vzz_1e21_V_per_m2": 16.2, "asymmetry": 0.9, "Vzz_axis": "at 48° to its shortest bond (to O)", "isotope": "59Co", "quadrupole_coupling_size_MHz": 165, "highest_NQR_line_MHz": 32.2}, "P": {"Vzz_1e21_V_per_m2": -0.26, "asymmetry": 0.15}, "O1": {"Vzz_1e21_V_per_m2": 9.65, "asymmetry": 0.27, "isotope": "17O", "quadrupole_coupling_size_MHz": 5.97, "highest_NQR_line_MHz": 1.77}, "O2": {"Vzz_1e21_V_per_m2": 9.15, "asymmetry": 0.17, "isotope": "17O", "quadrupole_coupling_size_MHz": 5.66, "highest_NQR_line_MHz": 1.69}, "O3": {"Vzz_1e21_V_per_m2": 9.17, "asymmetry": 0.25, "isotope": "17O", "quadrupole_coupling_size_MHz": 5.68, "highest_NQR_line_MHz": 1.68}, "O4": {"Vzz_1e21_V_per_m2": 9.04, "asymmetry": 0.28, "isotope": "17O", "quadrupole_coupling_size_MHz": 5.6, "highest_NQR_line_MHz": 1.65}}}, "ground_state": {"method": "r²SCAN+U", "program": "dft", "energy_above_hull_meV_per_atom": 68, "magnetic_order": "antiferromagnetic"}, "notes_on_the_results": {"notes": ["By Löwdin's projections, Co's d orbitals hold 6.87 electrons, and dxy + dx²−y² − (dxz + dyz)/2 − dz² is +0.60, with z along the axis of Vzz. These counts move charge from anions to cations, so they compare only between sites with like neighbours, and to about 0.03 electron. A positive imbalance makes Vzz more positive, but uneven p orbitals, which aren't counted, often outweigh it.", "Where the asymmetry is near 1, Vzz's sign and axis say little.", "The remaining notes are on the crystal's structure and ground state.", "Another structure of this formula, one from the Materials Project in space group Cmcm, lies 53 meV per atom below the crystal.", "Another structure of this formula, one from the Materials Project in space group Pnma, lies 46 meV per atom below the crystal.", "The electrons with a U may settle in several states, and this is the lowest that a search found in this cell."]}, "run_times": {"this_property": ["r²SCAN+U single point with electric field gradients (24 atoms, 108 k-points, spin-polarised): 72 s on 16 vCPUs (AMD EPYC).", "r²SCAN+U single point (24 atoms, 108 k-points, spin-polarised): 83 s on 16 vCPUs (AMD EPYC).", "Together these used 41 vCPU-minutes."]}}